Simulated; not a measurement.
{"formula": "SrMg9Pd3", "space_group": "C2/m", "property": "electric field gradients and quadrupole couplings", "method": {"name": "r²SCAN", "program": "our DFT code", "known_error": "In our tests on 74 crystals, 83 quadrupole couplings of various elements lay typically 10% from the measured ones, and within 25% four times in five, though small ones can be far off."}, "notes": ["The gradients are for atoms at rest. Vzz is the tensor's principal value of largest size. A coupling is the size of eQVzz/h, for the isotope's tabulated quadrupole moment Q (Stone, IAEA, INDC(NDS)-0833, 2021). A site's number counts its element's sites in the structure's order."], "caution": "Some of these results are doubtful; see the notes after them.", "values": {"sites": {"Sr": {"Vzz_1e21_V_per_m2": 2.62, "asymmetry": 0.12, "isotope": "87Sr", "quadrupole_coupling_size_MHz": 19.3, "highest_NQR_line_MHz": 3.22}, "Mg1": {"Vzz_1e21_V_per_m2": -1.27, "asymmetry": 0.23, "Vzz_axis": "along a (towards a neighbouring Pd)", "isotope": "25Mg", "quadrupole_coupling_size_MHz": 6.12, "highest_NQR_line_MHz": 1.82}, "Mg2": {"Vzz_1e21_V_per_m2": -1.66, "asymmetry": 0.54, "Vzz_axis": "at 36° to its shortest bond (to Pd)", "isotope": "25Mg", "quadrupole_coupling_size_MHz": 7.98, "highest_NQR_line_MHz": 2.28}, "Mg3": {"Vzz_1e21_V_per_m2": -1.16, "asymmetry": 0.96, "Vzz_axis": "at 35° to its shortest bond (to Pd)", "isotope": "25Mg", "quadrupole_coupling_size_MHz": 5.58, "highest_NQR_line_MHz": 1.49}, "Pd1": {"Vzz_1e21_V_per_m2": 1.23, "asymmetry": 0.62, "isotope": "105Pd", "quadrupole_coupling_size_MHz": 19.6, "highest_NQR_line_MHz": 5.51}, "Pd2": {"Vzz_1e21_V_per_m2": -9.75, "asymmetry": 0.25, "isotope": "105Pd", "quadrupole_coupling_size_MHz": 156, "highest_NQR_line_MHz": 46.1}}}, "structure": {"cell": {"a": 5.644, "b": 14.15, "c": 7.286, "beta": 111.63}, "sites": [["Sr", "2a", 0, 0, 0], ["Mg", "2c", 0, 0, 0.5], ["Mg", "8j", 0.0931, 0.3848, 0.2178], ["Mg", "8j", 0.1624, 0.179, 0.3284], ["Pd", "2d", 0, 0.5, 0.5], ["Pd", "4e", 0.25, 0.25, 0]], "relaxed_in": "r²SCAN", "starting_structure": "a calculated one from the Alexandria database"}, "ground_state": {"method": "r²SCAN", "program": "our DFT code", "energy_above_hull_meV_per_atom": 41, "magnetic_order": "none"}, "notes_on_the_results": {"notes": ["The gradient at Pd1 and Pd2 is what is left of large parts that cancel. In our repeats of gradients over 0.3 × 10²¹ V/m² that passed our other checks, our DFT code's and VASP's sizes differed by over a quarter at 3 of 36 sites of Pd and 12 of 55 of Pt.", "At Sr, Pd1 and Pd2, a coarser mesh of k-points may change the gradient by up to a quarter, or by 0.04 × 10²¹ V/m² where it is small.", "Where the asymmetry is near 1, Vzz's sign and axis say little."]}, "run_times": {"this_property": ["Our DFT code, r²SCAN single point with electric field gradients, 2 runs (13 atoms): 14 s (375 k-points) and 21 s (756 k-points) on 16 vCPUs (AMD EPYC)."]}}